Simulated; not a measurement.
{"formula": "Pb2BiTaO6", "space_group": "R-3", "property": "effective masses", "method": {"name": "r²SCAN without spin–orbit coupling or phonons, as the bare bands' conductivity masses, averaged over each edge's carriers at 300 K", "program": "The DFT code and BoltzTraP2 26.3.1", "known_error": "Without spin–orbit coupling, masses in compounds of Tl, Pb, Bi, Po or At can be far off, and in our tests on two lead chalcogenides were about four times the measured ones or more."}, "notes": ["A carrier's mass is the harmonic mean over directions.", "The distance to the next band is the least at one k-point, among the states within 0.1 eV of the edge.", "Spin–orbit coupling on its heavy atoms can change the masses markedly.", "Coordinates of k are in the reciprocal axes of the conventional cell.", "The remaining notes are on the crystal's structure and ground state.", "With spin–orbit coupling a gap in r²SCAN is usually too narrow, so it needn't be nearer the real one than the gap without."], "values": {"electron_mass_mₑ": 0.72, "electron_masses_by_direction_mₑ": {"in the ab plane": 1.1, "along c": 0.42}, "electron_density_of_states_mass_mₑ": 0.78, "effective_density_of_conduction_states_at_300_K_per_cm3": 1.7e+19, "conduction_bottom_at": "zone-boundary point k = (0, 0, 1.5)", "distance_to_the_next_conduction_band_eV": 1.2, "hole_mass_mₑ": 0.6, "hole_masses_by_direction_mₑ": {"in the ab plane": 0.51, "along c": 0.98}, "hole_density_of_states_mass_mₑ": 1.3, "effective_density_of_valence_states_at_300_K_per_cm3": 3.8e+19, "valence_top_at": "zone-boundary point k = (0.5, 0, 0.5)", "distance_to_the_next_valence_band_eV": 0.44}, "structure": {"cell": {"a": 6.112, "c": 13.981}, "sites": [["Pb", "6c", 0, 0, 0.2673], ["Bi", "3a", 0, 0, 0], ["Ta", "3b", 0, 0, 0.5], ["O", "18f", 0.0476, 0.4404, 0.2526]], "relaxed_in": "r²SCAN", "starting_structure": "a calculated one from the Open Quantum Materials Database"}, "ground_state": {"method": "r²SCAN", "program": "dft", "energy_above_hull_meV_per_atom": 78, "magnetic_order": "none"}, "notes_on_the_results": {"notes": ["The remaining notes are on the crystal's structure and ground state.", "Without spin–orbit coupling, a wide gap in r²SCAN of an oxide of Bi is typically within about 10% of the measured edge of absorption."]}, "run_times": {"this_property": ["r²SCAN single point with band energies, 2 runs (10 atoms, 4×4×4 k-mesh): 23 s (bands at 60 k-points) and 24 s (bands at 68 k-points) on 4 vCPUs (Intel Xeon).", "r²SCAN single point with band energies, 4 runs (10 atoms, 4×4×4 k-mesh): from 4 s (bands at 261 k-points) to 13 s (bands at 320 k-points) on 16 vCPUs, summing to 32 s.", "BoltzTraP2, band interpolation and Boltzmann transport (10 atoms, 2 bands, 633 irreducible k-points): 24 s on 4 vCPUs (AMD EPYC).", "Together these used 13 vCPU-minutes."]}}